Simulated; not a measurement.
{"formula": "TiAu3Zn2", "space_group": "P4/mmm", "property": "Mössbauer parameters", "of": {"nucleus": "197Au"}, "method": {"name": "r²SCAN", "program": "dft", "known_error": "Those of linear gold(I) were 11 to 38% too small, and those of square-planar gold(III) up to 1.9 mm/s off, most of all where the measured one is near zero. These runs use the DFT code's usual PAW data, as the ground state did."}, "notes": ["The hyperfine field rests on the calculated magnetic order, leaves out its orbital and dipolar parts, which can be as large, and isn't given as a value. It has hardly been tested at this nucleus, and may be several times off.", "Spin–orbit coupling is left out, which can move the gradients at and beside Au. In our tests it moved some heavy elements' by next to nothing, and Bi's in Bi₂Se₃ by over half.", "The gradients are those of the magnetic state, whose order, uneven filling of the orbitals or slight distortion can give a site a gradient or an asymmetry that the structure's symmetry forbids.", "The line was fitted to shifts from −1.47 to +2.45 mm/s, so one outside that range may be further off.", "The remaining notes are on the crystal's structure and ground state.", "r²SCAN can give a metal moments that are too large, or that the real one lacks, and can choose the wrong order."], "caution": "Some of these results are doubtful; see the notes after them.", "structure": {"cell": {"a": 3.068, "c": 10.262}, "sites": [["Ti", "1a", 0, 0, 0], ["Au", "1d", 0.5, 0.5, 0.5], ["Au", "2h", 0.5, 0.5, 0.1759], ["Zn", "2g", 0, 0, 0.3377]], "relaxed_in": "r²SCAN", "starting_structure": "a calculated one from the Alexandria database"}, "values": {"sites": {"Au1": {"isomer_shift_mm_per_s": null, "quadrupole_splitting_mm_per_s": 0.07, "contact_hyperfine_field_T": null}, "Au2": {"isomer_shift_mm_per_s": null, "quadrupole_splitting_mm_per_s": -0.11, "contact_hyperfine_field_T": null}}}, "ground_state": {"method": "r²SCAN", "program": "dft", "energy_above_hull_meV_per_atom": 18, "magnetic_order": "antiferromagnetic", "kind_of_order_is_decided_in_this_method": false}, "notes_on_the_results": {"notes": ["The parameters are for atoms at rest. Velocities are for the γ ray of 77.3 keV. The splitting has the sign of eQVzz, for the ground level's tabulated quadrupole moment Q of +547 mb (Stone, IAEA, INDC(NDS)-0833, 2021). A site's number counts its element's sites in the structure's order.", "At Au1 the isomer shift comes out as +2.10 mm/s.", "At Au1, a coarser mesh of k-points changes the quadrupole splitting by 0.03 mm/s.", "So its gradient, in 10²¹ V/m², isn't given as a value: Vzz = +0.70 along c and η = 0.", "At Au1 the calculation gives a contact hyperfine field of zero.", "At Au2 the isomer shift comes out as +3.91 mm/s.", "At Au2, a coarser mesh of k-points changes the quadrupole splitting by 0.06 mm/s.", "So its gradient, in 10²¹ V/m², isn't given as a value: Vzz = −1.01 along c and η = 0.", "At Au2 the calculation gives a contact hyperfine field of size 48.8 T.", "By Löwdin's projections in the DFT code, Au1's d orbitals hold 9.79 electrons, and dxy + dx²−y² − (dxz + dyz)/2 − dz² is 0.00, with z along the axis of Vzz; Au2's d orbitals hold 9.68 electrons, and dxy + dx²−y² − (dxz + dyz)/2 − dz² is +0.01, with z along the axis of Vzz. These counts move charge from anions to cations, so they compare only between sites with like neighbours, and to about 0.03 electron. A positive imbalance makes Vzz more positive, but uneven p orbitals, which aren't counted, often outweigh it.", "The isomer shift is against a source in Pt, from the density at the nucleus by a straight line that is fitted to the measured shifts of 12 sites. It misses those by nearly a fifth of their range, so the shift isn't given as a value.", "The remaining notes are on the crystal's structure and ground state.", "The magnetic order is undecided, since the lowest states are too close to rank with confidence."]}, "run_times": {"this_property": ["r²SCAN single point with electric field gradients (12 atoms, 968 k-points, spin-polarised): 3.9 min on 4 vCPUs (Intel Xeon).", "r²SCAN single point with electric field gradients on a coarser k-mesh as a check (12 atoms, 512 k-points, spin-polarised): 2.9 min on 4 vCPUs (Intel Xeon).", "r²SCAN single point (12 atoms, 512 k-points, spin-polarised): 23 s on 16 vCPUs (AMD EPYC).", "Together these used 33 vCPU-minutes."]}}